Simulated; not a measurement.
{"formula": "BaRh(SO4)2", "space_group": "P-1", "property": "refractive index and optical absorption", "method": {"name": "r²SCAN by independent particles, moved to HSE06's gap, without excitons, local fields, phonons or spin–orbit coupling", "program": "dft", "known_error": "We have no test on magnets, and in our tests on 54 other crystals with direct gaps over 1.2 eV, it missed the refractive index measured below the gap by 3% on average."}, "notes": ["In a magnet one shift for all transitions is crude, and those within an ion's own shell, which colour many such crystals, are missing.", "The onsets share the error of HSE06's gap. In our one test on a magnet of a 4d or 5d metal HSE06's gap was about 2 eV wider than the measured one, and in 44 magnetic insulators of 3d metals it missed by 0.7 eV on average.", "The remaining notes are on the crystal's structure and ground state.", "r²SCAN can choose the wrong magnetic order, or give one to a crystal that really has none."], "caution": "Some of these results are doubtful; see the notes after them.", "structure": {"cell": {"a": 4.746, "b": 4.884, "c": 8.004, "alpha": 81.23, "beta": 85.88, "gamma": 67.66}, "sites": [["Ba", "1a", 0, 0, 0], ["Rh", "1b", 0, 0, 0.5], ["S", "2i", 0.3903, 0.3732, 0.2842], ["O", "2i", 0.2394, 0.2736, 0.4336], ["O", "2i", 0.2716, 0.8078, 0.7097], ["O", "2i", 0.2906, 0.334, 0.1208], ["O", "2i", 0.3355, 0.6912, 0.2837]], "relaxed_in": "r²SCAN", "starting_structure": "a calculated one from the Alexandria database"}, "values": {"refractive_index_at_long_wavelengths": 1.71, "electronic_permittivity": 2.94, "refractive_index_at_589_nm": 1.74, "refractive_index_at_589_nm_by_polarisation": {"at 41° from b": 1.7, "at 19° from a": 1.73, "at 41° from c": 1.77}, "birefringence_at_long_wavelengths": 0.06, "birefringence_at_589_nm": 0.064, "abbe_number": 45, "onset_of_direct_absorption_at_1_per_μm_eV": 3.74, "onset_above_band_gap_eV": 0.14, "onset_of_direct_absorption_at_10_per_μm_eV": 6.02, "direct_absorption_at_589_nm_per_μm": 0, "efficiency_of_an_ideal_solar_cell_0.5_μm_thick_by_direct_absorption_percent": 0.4}, "ground_state": {"method": "r²SCAN", "program": "dft", "energy_above_hull_meV_per_atom": 74, "magnetic_order": "antiferromagnetic"}, "notes_on_the_results": {"notes": ["Every transition is moved up by 1.82 eV, which makes the least direct gap 3.70 eV, as in HSE06. The band gap in HSE06 is 3.59 eV, and without phonons nothing is absorbed between the two.", "The transition across r²SCAN's least direct gap is forbidden or nearly so: its Kane energy 2|p|²/m is under 0.01 eV. No transition at that point up to 3.0 eV higher has a mean Kane energy of 1 eV.", "Some polarisation reaches 1 per μm at 3.71 eV, but from 5.31 to 5.93 eV none does, and only at 6.02 eV do they all. The first polarisation lies at 43° from a and the last at 33° from c, 62° apart. In between, the strongest absorption falls back to 0.00 per μm, at 5.52 eV.", "Up to 11 eV, the mean ε₂, smoothed by 0.1 eV, has 5 peaks, of which the lowest in energy and the most prominent are 0.38 at 4.0 eV, 1.7 at 6.4 eV, 1.6 at 8.5 eV and 2.0 at 10.3 eV.", "The mean indices, the absorption, its onsets and the efficiency are from n and k averaged over the three principal polarisations, whose permittivities are the eigenvalues of the complex tensor. The electronic permittivity is the mean of those eigenvalues in the static limit, and so needn't be the mean index squared.", "A weaker band lies below the main absorption, and the onset at 1 per μm may be either's.", "The remaining notes are on the crystal's structure and ground state.", "The crystal's relaxation began in space group C2/m with 12 atoms in the primitive cell, and didn't keep that symmetry.", "Without a U, the gap in r²SCAN of a compound with moments on an open d shell can be several times too narrow.", "The ground state leaves out spin–orbit coupling, which is strong on Rh, and can change or remove the moments, and with them the order and any gap."]}, "run_times": {"this_property": ["HSE06 single point with band energies (24 atoms, 24 k-points, bands at 4 k-points, spin-polarised): 2.6 min on 16 vCPUs (Intel Xeon).", "PBEsol+U single point (24 atoms, 8 k-points, spin-polarised): 16 s on 4 vCPUs (Intel Xeon).", "PBEsol+U single point (24 atoms, 8 k-points, spin-polarised): 12 s on 16 vCPUs (Intel Xeon).", "PBEsol+U search for the lowest filling of the orbitals (24 atoms, 8 k-points, spin-polarised, light settings): 62 s on 4 vCPUs (Intel Xeon).", "HSE06 single point with band energies (24 atoms, 24 k-points, bands at 4 k-points, spin-polarised): 6.9 min on 16 vCPUs (Intel Xeon).", "r²SCAN single point with independent-particle optics (24 atoms, 128 k-points, 93 empty bands, k·p interpolation between the k-points, spin-polarised): 67 min on 16 vCPUs (Intel Xeon).", "r²SCAN single point with independent-particle optics (24 atoms, 128 k-points, 1 k-point for the optics, 55 empty bands, spin-polarised): 8.8 min on 4 vCPUs (Intel Xeon).", "Together these used 21 vCPU-hours."]}}